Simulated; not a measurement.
{"formula": "Pd4Cu5As", "space_group": "C2/m", "property": "optical response and colour of a metal", "method": {"name": "r²SCAN", "program": "dft", "known_error": "In our tests on 21 metals, its reflectance near 633 nm missed the measured one by 4 percentage points in the median, but by 19 to 28 in copper, TiN and AuAl₂, and in an earlier test by 38 in VN."}, "notes": ["The spectrum is that of independent particles, without local fields or spin–orbit coupling. The free electrons' damping isn't calculated, but taken as 0.1 eV. The transitions between bands are smeared by 0.1 eV, and their lifetimes, which would smooth peaks and dips, are left out.", "A reflectance is a flat surface's at normal incidence, and the colour is that of its mirror reflection in daylight. They and ε are means over polarisations. The film is free-standing and has that mean ε, and the sunlight is AM1.5G. The sphere is far smaller than the wavelength, and a value for a range is a mean over photon energy.", "r²SCAN puts the filled d bands of Cu too high, so any transitions from them begin too low, in a true metal by some tenths of an eV.", "The lowest plasmon is taken as the first energy at which ε₁ rises through zero with an ε₂ under 2, or under 5 if that zero is sharp."], "structure": {"cell": {"a": 11.921, "b": 4.336, "c": 5.268, "beta": 101.73}, "sites": [["Pd", "4i", 0.1926, 0, 0.7889], ["Pd", "4i", 0.3996, 0, 0.5886], ["Cu", "2a", 0, 0, 0], ["Cu", "4i", 0.1983, 0, 0.2803], ["Cu", "4i", 0.3984, 0, 0.0714], ["As", "2c", 0, 0, 0.5]], "relaxed_in": "r²SCAN", "starting_structure": "a calculated one from the Alexandria database"}, "values": {"unscreened_plasma_energy_of_free_electrons_eV": 4.72, "least_unscreened_plasma_energy_over_polarisations_eV": 3.56, "polarisation_of_plasmon_and_onset": "in the direction in which the crystal conducts best", "lowest_plasmon_eV": null, "interband_onset_eV": null, "reflectance_percent": {"450 nm": 53, "550 nm": 59, "633 nm": 64, "650 nm": 64}, "permittivity_at_633_nm": {"ε1": -9.0, "ε2": 18}, "interband_ε2": {"0.5 eV": 78, "0.75 eV": 57, "1 eV": 39, "1.25 eV": 30, "1.5 eV": 25, "2 eV": 17, "3 eV": 10, "5 eV": 5.7}, "plasmonic_quality_−ε1/ε2_at_633_nm": 0.49, "colour_CIELAB": {"L*": 82, "a*": 1, "b*": 6, "C*": 6}, "sunlight_absorbed_by_an_opaque_piece_percent": 35, "daylight_through_a_10_nm_film_percent": 27, "width_of_hyperbolic_range_eV": 0.0, "absorption_of_a_small_sphere_in_water_um2_per_um3": {"400 to 700 nm": 20, "700 to 1350 nm": 4.5}, "mean_interband_ε2_from_800_to_2500_nm": 44}, "ground_state": {"method": "r²SCAN", "program": "dft", "energy_above_hull_meV_per_atom": 51, "magnetic_order": "none"}, "notes_on_the_results": {"notes": ["The free electrons' plasma energy is 4.72 eV (5.8 along b, 4.6 at 43° from a and 3.6 at 32° from c). The plasmon is given for light polarised in the direction in which the crystal conducts best. That polarisation's ε₁ first rises through zero at 7.31 eV, but with an ε₂ of 3.8 that is too damped to count as a plasmon. With such a loss a zero counts only if its width is under a fifth of its energy, and this one's width is more than that energy. That polarisation has no plasmon up to 24 eV.", "For light polarised in the direction in which the crystal conducts best, the ε₂ of the transitions between bands is already over 1 at 0.3 eV, the lowest energy that is looked at, so no onset is given.", "At 633 nm, depending on the polarisation, the reflectance runs from 63 to 65%, a contrast of 2 points.", "The absorption of a small sphere of it in water has no strong, clear peak between 0.5 and 5 eV, but rises to 70 μm² per μm³ by 5 eV. The sphere's plasmon needs ε₁ near −3.5 and a small ε₂.", "From 4.91 eV to 6.06 eV, ε₁ is negative for one polarisation and positive for another, and that is the widest of several such stretches. But to count as hyperbolic it has to be larger in size than ε₂ in both, and no such range is 0.05 eV wide. Within that stretch it comes nearest at 5.28 eV, where ε is −0.67 + 5.8i along b and 0.43 + 6.0i at 32° from c."]}, "run_times": {"this_property": ["r²SCAN single point with independent-particle optics (10 atoms, 480 k-points, 240-point k-mesh for the optics, 156 bands, k·p interpolation between the k-points): 66 s on 16 vCPUs (AMD EPYC)."]}}